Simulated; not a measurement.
{"formula": "Rb3CeF6", "space_group": "P2_1/c", "property": "magnetic ground state among collinear orders", "method": {"name": "r²SCAN+U (U = 1 eV on Ce)", "program": "dft", "known_error": "On oxides and halides of Ce and uranium we have tested it on only two measured magnets, which are too few to give its error."}, "notes": ["The moments are spins alone, and a site's is that within a sphere whose radius is about 0.4 of its atom's shortest bond.", "This is the lowest state found from nine collinear starts.", "The electrons with a U may settle in several states, and this is the lowest that a search found in this cell. The moment on Ce is the spin alone, without the orbital moment, which opposes the spin and is usually larger.", "In our tests on UO₂, CeO₂ and CeF₃, the gap in r²SCAN+U was about 1 to 3 eV too narrow (against the measured gaps in Chen and Kaltsoyannis, J. Phys. Chem. C 126, 11426, 2022; Lukens et al., Chemical Science, 2023; and Itoh et al., Journal of Luminescence, 2009)."], "caution": "Some of these results are doubtful; see the notes after them.", "structure": {"cell": {"a": 6.683, "b": 6.961, "c": 11.425, "beta": 124.13}, "sites": [["Rb", "2a", 0, 0, 0], ["Rb", "4e", 0.222, 0.0541, 0.7429], ["Ce", "2d", 0.5, 0, 0.5], ["F", "4e", 0.1714, 0.1791, 0.4484], ["F", "4e", 0.247, 0.7355, 0.4212], ["F", "4e", 0.3982, 0.066, 0.2752]], "relaxed_in": "r²SCAN+U (U = 1 eV on Ce)", "starting_structure": "a calculated one from the Alexandria database"}, "values": {"magnetic_order": "ferromagnetic", "kind_of_order_is_decided_in_this_method": false, "net_moment_μB_per_formula_unit": 1.0, "magnetisation_T": 0.053, "site_moments_μB": {"Ce": 0.93}}, "ground_state": {"method": "r²SCAN+U", "program": "dft", "energy_above_hull_meV_per_atom": 25}, "notes_on_the_results": {"notes": ["The lowest orders that were compared lie within 1 meV per magnetic atom of each other, so in this method the crystal would order only below about 10 K, if at all, unless other pairs of spins couple more strongly.", "The magnetic order is undecided, since the lowest states are too close to rank with confidence. One of them has opposed spins and no net moment, and the values are for another."]}}